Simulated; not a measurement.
{"step": "RhH(PF3)* → Rh(PF3)* + H*", "face": "RhAl(110)", "about": "Part of a network of reactions for the thermal atomic layer deposition of RhAl on itself. The slab was cut from the crystal at rev-vdW-DF2's lattice (a = 2.990 Å), and is 6.4 Å thick, with its lowest 50% of atoms held and Al and Rh outermost. In rev-vdW-DF2 it had the lowest surface energy of 8 endings of 5 low-index faces that aren't polar, each in its smallest cell, at chemical potentials midway between those of the film's equilibria with its two neighbouring solids. In rev-vdW-DF2's tests of this slab with Cl, CO and an adatom, a finer k-mesh than the energies' moved an energy of adsorption by up to 0.04 eV (2.3%), a wider cell (where the site was the same) by 0.009 eV (0.5%), and more held layers by 0.06 eV (3.7%), where the percentages are of those energies' mean size.", "method": "Plane-wave PAW DFT in our DFT code. rev-vdW-DF2 made the structures and vibrations, from starts that learned potentials proposed, and r²SCAN+rVV10, optB88-vdW and RPBE are single points on those structures. optB88-vdW is close kin to rev-vdW-DF2, so their agreement shows little, and RPBE has no dispersion, so it binds large fragments too weakly. A star marks what is adsorbed. Each fragment is alone in its cell on a clean face, where a film that grows is crowded and rough. Energies are electronic, with no zero-point energy unless they say so. The slab is Al32Rh32, with its lowest 32 atoms held, in a cell of 1.01 nm² by 25 Å, with a dipole correction. Its k-mesh is 2×2 shifted for structures and 3×3 for energies, which are extrapolated from a Gaussian smearing of 0.2 eV. Each energy had a search for lower electronic states. rev-vdW-DF2's also tested for a magnet, and the other methods have spin only where it found one. Wavenumbers are with the slab held still, so by the reduced mass the stretch of a bond to one of its atoms is too low, by up to about half where that atom is much the lighter. Reactants and products are each at their lowest found, and apart, from runs that aren't among those timed here. Atoms count as bonded within 1.22 times the sum of their covalent radii plus 0.1 Å, and hollows of different stacking aren't told apart.", "search": "The learned potential PET-MAD began 18 scans and 40 guesses with the bonds half made, and refined the lowest, which it also tried at 24 other places. Another learned potential climbed from 32 copies of the lowest tops. DFT tried 2 of the lowest paths, and a lower one may exist. Moves between sites and conformers are taken to be faster than the step. One calculator jumped between all these structures, which is the likely cause of any warning on its trajectory's energy.", "known_errors": ["Against 15 barriers of small molecules on Ru, Rh, Ir and NiAl, derived from measurements (three are those of functionals that match molecular beams, one of them RPBE), the mean absolute error was 0.41 eV (46% of the mean size) in rev-vdW-DF2, 0.50 (55%) in r²SCAN+rVV10, 0.35 (39%) in optB88-vdW and 0.16 (18%) in RPBE. On average rev-vdW-DF2 put the 7 from the gas 0.56 eV (77%) too low, the 5 splittings on the surface 0.29 eV (31%) too low and the 3 recombinations 0.28 eV (22%) too high. In rev-vdW-DF2, 29 differences between them of over 0.2 eV (0.87 on average) were 58% off, and 86% had the right sign. So rev-vdW-DF2 missed our pass mark (0.2 eV and 25%, with differences under 50% off and 85% right in sign). RPBE met it. Trends between faces are barely tested. No measured case had a halogen, a precursor or a large ligand, or was on Mo or a silicide.", "In all 26 whole reactions that were checked against tabulated enthalpies (of metal halides, carbonyls and RuO₄), all four methods put the way from the gaseous precursor to the film too far uphill, by a mean 1.6 to 1.9 eV a molecule (47% to 57% of the mean size). Their spread doesn't show this error, and how it's shared among the steps is unknown.", "A random 162 steps were searched again on PET-MAD alone, about three times as hard and from another seed. In rev-vdW-DF2 its top was over 0.1 eV lower (about 14% of a typical barrier) in 24, and that much higher in 11. Only 10 of the lower ones were converged saddles that lead to the products, and those were at most 0.5 eV lower.", "As a test of the program alone, VASP made r²SCAN+rVV10 single points on the same structures for 1099 steps of smaller fragments without spin. Its barriers differed from our DFT code's by a mean 0.004 eV (0.6% of their mean size), and by at most 0.03."], "outcome": "The top is a saddle that was converged on DFT's forces, with a negative curvature along its mode. DFT relaxations from its two sides gave the structures before and after it. Those could stop at 0.05 eV/Å, so either may be a shelf and no true minimum.", "top_above_the_reactants_eV": {"rev-vdW-DF2": 0.28, "r²SCAN+rVV10": 0.28, "optB88-vdW": 0.3, "RPBE": 0.25, "range": "0.05 eV, 18% of their mean size (0.02 eV without RPBE)"}, "reaction_energy_eV": {"rev-vdW-DF2": 0.25, "r²SCAN+rVV10": 0.25, "optB88-vdW": 0.26, "RPBE": 0.2, "range": "0.06 eV, 25% of their mean size (0.01 eV without RPBE)", "signs": "agree"}, "rates": {"about": "By transition-state theory, at kT/h over the highest in free energy of the top and the two sides, with no tunnelling, diffusion or count of equivalent paths. Where two fragments meet, a constant is per site, and is to be multiplied by both coverages. The adsorbate's atoms vibrate harmonically on a rigid slab, with imaginary modes and those under 50 cm⁻¹ raised to that, which understates the entropy of what is loosely bound.", "°C": [200, 300, 400], "forward": {"rev-vdW-DF2_zero_point_change_to_the_top_eV": -0.07, "rev-vdW-DF2_prefactor_over_the_top_at_300_°C_per_s": "9.2e+12", "log10_rate_constant_per_s": {"rev-vdW-DF2": [10.6, 11.1, 11.4], "r²SCAN+rVV10": [10.6, 11.0, 11.4], "optB88-vdW": [10.4, 10.9, 11.2], "RPBE": [11.0, 11.4, 11.7], "range": [0.6, 0.5, 0.5], "range_without_RPBE": [0.2, 0.2, 0.2]}}, "backward": {"rev-vdW-DF2_zero_point_change_to_the_top_eV": -0.03, "rev-vdW-DF2_prefactor_over_the_top_at_300_°C_per_s": "8.4e+12", "log10_rate_constant_per_s": {"rev-vdW-DF2": [12.9, 12.9, 12.9], "r²SCAN+rVV10": [12.9, 12.9, 13.0], "optB88-vdW": [12.7, 12.8, 12.9], "RPBE": [12.7, 12.8, 12.9], "range": [0.2, 0.1, 0.1], "range_without_RPBE": [0.2, 0.1, 0.1]}}}, "in_rev-vdW-DF2": {"apart": {"RhH(PF3)*": "Rh to 2 Al and 2 Rh; H to 1 Rh", "Rh(PF3)*": "Rh to 2 Al and 2 Rh", "H*": "H to 1 Al and 2 Rh"}, "along_the_path": {"before": {"eV_against_the_top_on_the_structures_mesh": -0.31, "parting_Rh1–H6_Å": 1.82, "bonded": "Rh to 2 Al and 2 Rh; H to 1 Rh"}, "top": {"eV_against_the_top_on_the_structures_mesh": 0.0, "parting_Rh1–H6_Å": 2.58, "bonded": "Rh to 2 Al and 2 Rh; H to 2 Rh"}, "after": {"eV_against_the_top_on_the_structures_mesh": -0.01, "parting_Rh1–H6_Å": 2.88, "bonded": "Rh to 2 Al and 2 Rh; H to 2 Rh"}}, "at_the_top": {"bonds_to_the_slab_Å": {"Rh1–Al(s)": [2.37, 2.38], "Rh1–Rh(s)": [2.75, 2.9], "H6–Rh(s)": [1.77, 1.91]}, "own_bonds_Å": {"Rh1–P3": 2.16, "F2–P3": 1.59, "P3–F4": 1.59, "P3–F5": 1.59}, "bader_charge_e": -1.13, "bader_charges_e": {"Rh1": -0.89, "F2": -0.81, "P3": 2.37, "F4": -0.81, "F5": -0.79, "H6": -0.2}, "work_function_eV": {"clean": 5.05, "with_it": 5.28}, "d_band_centre_of_the_bonded_atoms_when_clean_eV": -1.61, "largest_move_of_a_slab_atom_Å": 0.16, "wavenumbers_cm-1": "241i 29 39 43 86 120 128 195 204 265 333 350 491 643 785 794 801 1176", "structure_Å": "Rh1 0.00 0.00 1.70; F2 -1.59 2.57 3.04; P3 -1.41 0.99 3.00; F4 -2.94 0.60 3.06; F5 -1.12 0.81 4.55; H6 2.49 -0.07 0.99; Al(s) 0.77 1.37 -0.08; Al(s) -1.02 -1.29 -0.03; Rh(s) -1.86 1.26 -0.15; Rh(s) 1.68 -1.19 -0.12; Rh(s) 3.35 1.21 -0.14"}}, "run_times": ["a search for a fragment's poses with the learned potential PET-MAD (70 atoms): 207 s on 16 vCPUs (AMD EPYC).", "a search for a step's saddles with the learned potential PET-MAD (70 atoms): 594 s on 16 vCPUs (AMD EPYC).", "rev-vdW-DF2 search for a saddle and its ends in our DFT code, with the learned potential PET-MAD choosing the steps (70 atoms): 702 s on 16 vCPUs (Intel Xeon).", "rev-vdW-DF2 relaxation of a slab in our DFT code (64 atoms): 21 s on 16 vCPUs (AMD EPYC).", "rev-vdW-DF2 single point on a slab in our DFT code, with a search for lower electronic states, 3 runs (64 to 70 atoms): 12 to 177 s each on 16 vCPUs (AMD EPYC).", "r²SCAN+rVV10 single point on a slab in our DFT code, with a search for lower electronic states, 2 runs (64 to 70 atoms): 72 to 260 s each on 16 vCPUs (AMD EPYC, Intel Xeon).", "optB88-vdW single point on a slab in our DFT code, with a search for lower electronic states, 2 runs (64 to 70 atoms): 21 to 82 s each on 16 vCPUs (AMD EPYC, Intel Xeon).", "RPBE single point on a slab in our DFT code, with a search for lower electronic states, 2 runs (64 to 70 atoms): 18 to 67 s each on 16 vCPUs (AMD EPYC, Intel Xeon).", "searches for saddles and their ends with a learned potential, and not DFT (70 atoms): 7 s on one shared H100.", "rev-vdW-DF2 force constants of an adsorbate by finite differences in our DFT code (70 atoms): 390 s on 16 vCPUs (AMD EPYC)."]}